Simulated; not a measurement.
{"material": "ZrO2 with Mg on 6.25% of the cation sites and compensating vacancies on 3.12% of the O sites, as a (001) film at +2% biaxial strain", "wanted": "its permittivity, stiffness and piezoelectric constants", "series": ["ZrO2 with n Mg on cation sites and n anion vacancies, in a cell of 32 formula units, as a (001) film at +2% strain: the number n changes", "Fluorite oxides with 2 Mg on cation sites and 2 anion vacancies, in a cell of 32 formula units, as a (001) film at +2% strain: the host changes", "ZrO2 with 2 X on cation sites and 2 anion vacancies, in a cell of 32 formula units, as a (001) film at +2% strain: the element X changes", "ZrO2 with 2 Mg on cation sites and 2 anion vacancies, in a cell of 32 formula units, as a (001) film: the strain changes"], "method": "Plane-wave PAW DFT in our DFT code, at 0 K, in a neutral periodic cell of 32 formula units, Zr30Mg2O62, with a smooth cutoff centred at 570 eV (510 in HSE06). Structures were searched with the learned potential PET-MAD, and relaxed on the forces of r²SCAN+rVV10. The cations are in one fixed quasi-random arrangement. Vacancies and guest anions are on the lowest sites that a search of each stress-free phase found. The search for the tetragonal phase leans against forms in which Hf and Zr lose their eighth bond, so such a form can lie lower. The film is a bulk cell with no surfaces, whose plane is held at this strain from the same composition's stress-free polar phase (positive is tensile). It can stretch and shear out of that plane. The other phases are clamped to that plane, each in the lowest of the orientations that fit it best. One that wasn't found may last in an orientation that fits less well. Values in r²SCAN, PBEsol and LDA are each relaxed again in that functional, on its own lattice. Gaps are between the last filled and the first empty level on four k-points that include Γ, after a search for lower electronic states, and HSE06's are on the r²SCAN+rVV10 structures. Optical permittivities and Born charges are by perturbation theory, on k-points that our DFT code refines. The ions' harmonic response, the stiffness and the Berry phases are by finite differences on the k-point (¼, ¼, ¼).", "definitions": "Permittivities are relative and at fixed strain, stiffnesses are at fixed field, and piezoelectric constants are the proper ones. All are those of one domain, with no part from moving walls, hopping defects or a change of phase. Axes 1, 2 and 3 are x, y and z, which lie along or near each cell's a, b and c. In the polar phase a is the long axis, and c points along the polarisation as counted from the fluorite structure. The tetragonal phase has a cell like the fluorite's, and its fourfold axis is that of its largest shift, which is usually a. d33f is along the normal of the film, with the plane across it clamped. A mean is a third of the trace. Stiffnesses are the slopes of the stress in the strained state, and C13 is that of σ3. The effective polar frequency is that at which one vibration with all the Born charges' strength would give the ions' part of the permittivity. The shifts are means along axis 3, for a field or a strain along it, and linearity is tested only there. Coordinations are Hoppe's effective ones.", "known_errors": ["Mean errors of r²SCAN+rVV10 against measurements at room temperature, with marks that were set beforehand: monoclinic and polar fluorites' static permittivity, 17% on 4 values (mark 25%); bulk yttria-stabilised zirconia's static permittivity, 21% on 4 values (mark 20%) and 44% on 1 change with doping, which misses; doped tetragonal and cubic films' static permittivity, 41% on 6 values (mark 25%), which misses; yttria-stabilised zirconia's optical permittivity, 9% on 1 value (mark 10%).", "For HfO2 and its alloys alone, the sizes were off by these amounts: static permittivity −31 to +145% (8 values).", "For ZrO2 and its alloys alone, the sizes were off by these amounts: static permittivity −11 to +27% (6 values); optical permittivity +9% (1 value).", "Laboratories differ by up to about half on these permittivities. Stiffnesses, piezoelectric constants, strained films and uncompensated vacancies weren't checked against measurements.", "Against denser k-meshes, in one or two doped cells, the semilocal permittivities, stiffnesses and e33 moved by 0.2% at most, and the shears' e by under 2%, but the one k-point splits tetragonal HfO2's two equal principal values by up to 6%.", "In 16 polar cells VASP, along our DFT code's patterns of shifts, differed on average by 2.9% in the ions' part of ε33, 3.7% in e33 and 0.6% in C33.", "In 3 doped hafnias, the standard deviation between two or three quasi-random arrangements was 0 to 2% in the monoclinic phase's mean static permittivity, 1 to 5% in the polar one's, 18 to 39% in the tetragonal one's and 7 to 43% in e33.", "In 5 doped zirconias, the standard deviation between two or three quasi-random arrangements was 0 to 1% in the monoclinic phase's mean static permittivity, 1 to 10% in the polar one's, 2 to 7% in the tetragonal one's and 3 to 32% in e33."], "doubts": ["Some of these results are doubtful; see the notes after them."], "phases": {"polar orthorhombic (Pca2₁)": {"mean_static_permittivity": {"r²SCAN+rVV10": 30.2, "r²SCAN": 34.1, "PBEsol": 30.1}, "static_permittivity_normal_to_the_film": {"r²SCAN+rVV10": 38.8, "r²SCAN": 48.3, "PBEsol": 35.6}, "static_permittivity_11_22_33": {"r²SCAN+rVV10": [21.5, 30.4, 38.8], "r²SCAN": [21.7, 32.5, 48.3], "PBEsol": [22.8, 32.0, 35.6]}, "mean_optical_permittivity": {"r²SCAN+rVV10": 4.87, "r²SCAN": 4.84, "PBEsol": 5.31}, "e33_C_per_m2": {"r²SCAN+rVV10": -1.61, "r²SCAN": -1.95, "PBEsol": -1.63}, "e31_C_per_m2": {"r²SCAN+rVV10": -2.11, "r²SCAN": -3.35, "PBEsol": -2.15}, "e32_C_per_m2": {"r²SCAN+rVV10": -2.02, "r²SCAN": -3.06, "PBEsol": -1.83}, "e15_C_per_m2": {"r²SCAN+rVV10": -0.24, "r²SCAN": -0.31, "PBEsol": -0.28}, "e24_C_per_m2": {"r²SCAN+rVV10": 0.71, "r²SCAN": 0.72, "PBEsol": 0.67}, "d33f_pm_per_V": {"r²SCAN+rVV10": -4.68, "r²SCAN": -7.08, "PBEsol": -4.99}, "C11_C22_C33_GPa": {"r²SCAN+rVV10": [234, 338, 347], "r²SCAN": [188, 317, 341], "PBEsol": [231, 324, 331]}, "C23_C13_C12_GPa": {"r²SCAN+rVV10": [109, 71, 68], "r²SCAN": [100, 53, 41], "PBEsol": [106, 73, 69]}, "C44_C55_C66_GPa": {"r²SCAN+rVV10": [63, 52, 73], "r²SCAN": [58, 35, 66], "PBEsol": [61, 50, 72]}, "gap_eV": {"r²SCAN+rVV10": 4.16, "r²SCAN": 4.23, "PBEsol": 3.71, "HSE06": 5.26}, "lattice_constants_A": {"r²SCAN+rVV10": [5.344, 5.168, 5.039], "r²SCAN": [5.362, 5.179, 5.056], "PBEsol": [5.332, 5.157, 5.026]}, "no_value": {"LDA": "Its stress-free polar phase wasn't found, so the film has no plane."}, "what_explains_them_in_r²SCAN+rVV10": {"angles_deg": [90.5, 89.9, 90.0], "volume_per_cation_site_A3": 34.79, "density_g_per_cm3": 5.633, "by_element": {"Mg": {"coordination": 5.3, "bond_A": 2.104, "bader_charge_e": 1.77, "mean_born_charge_e": 2.28, "shift_against_O_pm_per_MV_per_cm": 2.04, "shift_against_O_pm_per_percent_of_strain": -1.02}, "Zr": {"coordination": 6.4, "bond_A": 2.147, "bader_charge_e": 2.68, "mean_born_charge_e": 5.29, "shift_against_O_pm_per_MV_per_cm": 2.49, "shift_against_O_pm_per_percent_of_strain": -1.15}, "O": {"coordination": 3.3, "bond_A": 2.146, "bader_charge_e": -1.36, "mean_born_charge_e": -2.63}}, "mean_stress_in_the_plane_GPa": 7.4, "anions'_mean_polar_shift_A": 0.216, "vacancies'_and_guest_anions'_sites": [{"what": "anion vacancy", "bonded_sites": ["Mg", "Zr", "Zr"], "nearest_dopant_A": 2.2, "nearest_vacancy_A": 3.0}, {"what": "anion vacancy", "bonded_sites": ["Mg", "Zr", "Zr"], "nearest_dopant_A": 2.1, "nearest_vacancy_A": 3.0}], "effective_polar_frequency_per_cm": 261, "ions'_part_of_the_permittivity_33": {"linear": 34.0, "between fields of ±1 MV/cm": 50.9}, "with_the_ions_clamped": {"e33_C_per_m2": 0.49, "C33_GPa": 403}, "ions'_part_of_e33_C_per_m2": {"linear": -2.1, "between strains of ±0.5%": -2.1}}}, "tetragonal (P4₂/nmc)": {"orientation": "It has its fourfold axis in the film's plane.", "mean_static_permittivity": {"r²SCAN+rVV10": 102.5}, "static_permittivity_normal_to_the_film": {"r²SCAN+rVV10": 55.1}, "static_permittivity's_principal_values": {"r²SCAN+rVV10": [20.2, 47.3, 240.0]}, "mean_optical_permittivity": {"r²SCAN+rVV10": 4.88}, "gap_eV": {"r²SCAN+rVV10": 4.34, "HSE06": 5.49}, "lattice_constants_A": {"r²SCAN+rVV10": [5.344, 5.168, 5.032]}, "share_of_Hf_and_Zr_with_eight_bonds_of_those_that_vacancies_allow": {"r²SCAN+rVV10": 0.58}, "no_value": {"r²SCAN+rVV10": "It's unstable against some strain, so nothing that rests on its stiffness is given.", "r²SCAN": "It distorted past our own limits for counting it as that phase. It ended 0.55 Å rms from the pure tetragonal phase, with 6 atoms over 0.7 Å from its sites, and 19% of the way to the antipolar phase.", "PBEsol": "It distorted past our own limits for counting it as that phase. It ended 0.56 Å rms from the pure tetragonal phase, with 10 atoms over 0.7 Å from its sites, and 20% of the way to the antipolar phase.", "LDA": "Its stress-free polar phase wasn't found, so the film has no plane."}, "what_explains_them_in_r²SCAN+rVV10": {"angles_deg": [90.9, 88.7, 90.0], "volume_per_cation_site_A3": 34.73, "density_g_per_cm3": 5.644, "by_element": {"Mg": {"coordination": 4.7, "bond_A": 2.071, "bader_charge_e": 1.77, "mean_born_charge_e": 2.25, "shift_against_O_pm_per_MV_per_cm": 2.55}, "Zr": {"coordination": 6.2, "bond_A": 2.146, "bader_charge_e": 2.69, "mean_born_charge_e": 5.3, "shift_against_O_pm_per_MV_per_cm": 4.41}, "O": {"coordination": 3.2, "bond_A": 2.144, "bader_charge_e": -1.36, "mean_born_charge_e": -2.64}}, "mean_stress_in_the_plane_GPa": 8.3, "anions'_mean_tetragonal_shift_along_a_b_c_A": [0.3, 0.0, 0.02], "vacancies'_and_guest_anions'_sites": [{"what": "anion vacancy", "bonded_sites": ["Mg", "Zr", "Zr", "Zr"], "nearest_dopant_A": 2.1, "nearest_vacancy_A": 5.7}, {"what": "anion vacancy", "bonded_sites": ["Mg", "Zr", "Zr", "Zr"], "nearest_dopant_A": 2.1, "nearest_vacancy_A": 5.7}], "effective_polar_frequency_per_cm": 133, "ions'_part_of_the_permittivity_33": {"linear": 50.2, "between fields of ±1 MV/cm": 99.0}}}, "monoclinic (P2₁/c)": {"orientation": "It has its long axis (when stress-free) in the film's plane and its twofold axis in the film's plane.", "mean_static_permittivity": {"r²SCAN+rVV10": 18.8, "r²SCAN": 19.3, "PBEsol": 19.7}, "static_permittivity_normal_to_the_film": {"r²SCAN+rVV10": 20.5, "r²SCAN": 20.9, "PBEsol": 21.5}, "static_permittivity's_principal_values": {"r²SCAN+rVV10": [16.4, 19.5, 20.5], "r²SCAN": [16.8, 20.0, 21.0], "PBEsol": [17.1, 20.3, 21.5]}, "mean_optical_permittivity": {"r²SCAN+rVV10": 4.72, "r²SCAN": 4.69, "PBEsol": 5.12}, "gap_eV": {"r²SCAN+rVV10": 4.06, "r²SCAN": 4.1, "PBEsol": 3.6, "HSE06": 5.17}, "lattice_constants_A": {"r²SCAN+rVV10": [5.344, 5.168, 5.141], "r²SCAN": [5.362, 5.179, 5.154], "PBEsol": [5.332, 5.157, 5.135]}, "no_value": {"LDA": "Its stress-free polar phase wasn't found, so the film has no plane."}, "what_explains_them_in_r²SCAN+rVV10": {"angles_deg": [90.1, 99.3, 90.0], "volume_per_cation_site_A3": 35.03, "density_g_per_cm3": 5.595, "by_element": {"Mg": {"coordination": 5.7, "bond_A": 2.115, "bader_charge_e": 1.77, "mean_born_charge_e": 2.25, "shift_against_O_pm_per_MV_per_cm": 0.51}, "Zr": {"coordination": 6.5, "bond_A": 2.135, "bader_charge_e": 2.68, "mean_born_charge_e": 5.22, "shift_against_O_pm_per_MV_per_cm": 0.62}, "O": {"coordination": 3.4, "bond_A": 2.136, "bader_charge_e": -1.35, "mean_born_charge_e": -2.6}}, "mean_stress_in_the_plane_GPa": 0.6, "vacancies'_and_guest_anions'_sites": [{"what": "anion vacancy", "bonded_sites": ["Mg", "Zr", "Zr"], "nearest_dopant_A": 2.0, "nearest_vacancy_A": 6.2}, {"what": "anion vacancy", "bonded_sites": ["Mg", "Zr", "Zr"], "nearest_dopant_A": 2.0, "nearest_vacancy_A": 6.2}], "effective_polar_frequency_per_cm": 348, "ions'_part_of_the_permittivity_33": {"linear": 15.7, "between fields of ±1 MV/cm": 15.7}}}}, "changes": {"from": "ZrO2 with Mg on 6.25% of the cation sites and compensating vacancies on 3.12% of the O sites, as a (001) film at 0% biaxial strain", "the polar phase's static permittivity normal to the film": {"r²SCAN+rVV10": -12.7, "r²SCAN": 4.5, "PBEsol": -7.1, "methods_agree_on_the_sign": "no", "note": "In at least one method the other case's polar cell is far from its pure phase."}, "the polar phase's e33, in C/m²": {"r²SCAN+rVV10": -1.29, "r²SCAN": -1.73, "PBEsol": -1.25, "methods_agree_on_the_sign": "yes", "note": "In at least one method the other case's polar cell is far from its pure phase."}, "the polar phase's d33 with its plane clamped, in pm/V": {"r²SCAN+rVV10": -4.01, "r²SCAN": -6.96, "PBEsol": -4.47, "methods_agree_on_the_sign": "yes", "note": "In at least one method the other case's polar cell is far from its pure phase."}, "the tetragonal phase's static permittivity normal to the film, with its fourfold axis in the film's plane": {"r²SCAN+rVV10": 12.0, "methods_agree_on_the_sign": "only one method", "note": "In at least one method the other case's tetragonal cell is far from its pure phase."}}, "r²SCAN+rVV10_structure_of_the_polar_phase": {"cell_A": [[10.687, 0.0, 0.0], [0.0, 10.337, 0.0], [0.025, -0.093, 10.078]], "fractional_positions": {"Mg": "0.9799 0.0025 0.9844; 0.7739 0.4562 0.7591", "Zr": "0.9802 0.9923 0.5043; 0.0088 0.7579 0.7616; 0.0090 0.7575 0.2483; 0.9823 0.4927 0.9946; 0.0037 0.4841 0.4921; 0.0146 0.2561 0.7479; 0.0170 0.2475 0.2364; 0.7663 0.9925 0.7506; 0.7708 0.0056 0.2426; 0.7516 0.7672 0.0150; 0.7213 0.7813 0.4895; 0.7666 0.4947 0.2571; 0.7376 0.2594 0.0039; 0.7372 0.2616 0.5014; 0.4912 0.9934 0.9945; 0.4776 0.0001 0.5022; 0.4956 0.7612 0.7404; 0.5101 0.7517 0.2446; 0.4896 0.4902 0.0048; 0.4928 0.4938 0.5095; 0.5170 0.2592 0.7522; 0.5162 0.2589 0.2540; 0.2554 0.9904 0.7579; 0.2674 0.9910 0.2442; 0.2345 0.7562 0.0026; 0.2261 0.7577 0.5020; 0.2667 0.4909 0.7528; 0.2672 0.4900 0.2516; 0.2346 0.2543 0.0000; 0.2376 0.2514 0.4953", "O": "0.8579 0.8603 0.8734; 0.8748 0.8451 0.6214; 0.8535 0.8709 0.3720; 0.8913 0.8618 0.1251; 0.8981 0.6017 0.8332; 0.9168 0.6073 0.3571; 0.8267 0.6030 0.0942; 0.8710 0.3410 0.8784; 0.8957 0.3776 0.6230; 0.8630 0.3630 0.3761; 0.8908 0.3691 0.1273; 0.9323 0.0878 0.8019; 0.8121 0.0914 0.5715; 0.9343 0.0962 0.3284; 0.8269 0.1051 0.0786; 0.6127 0.8560 0.8724; 0.6229 0.9021 0.6230; 0.6014 0.8900 0.3737; 0.6449 0.8961 0.1234; 0.5993 0.6495 0.5983; 0.6744 0.6577 0.3328; 0.5812 0.6536 0.0729; 0.6150 0.3896 0.8804; 0.6442 0.3873 0.6302; 0.6138 0.3946 0.3801; 0.6404 0.3917 0.1310; 0.6758 0.1458 0.8342; 0.5645 0.1621 0.5724; 0.6821 0.1619 0.3255; 0.5700 0.1549 0.0793; 0.3583 0.8580 0.8737; 0.3768 0.8621 0.6227; 0.3525 0.8575 0.3729; 0.3987 0.8630 0.1207; 0.4398 0.5961 0.8319; 0.3317 0.6069 0.5886; 0.4319 0.5959 0.3351; 0.3280 0.5996 0.0868; 0.3642 0.3611 0.8766; 0.3947 0.3645 0.6281; 0.3651 0.3616 0.3789; 0.3911 0.3582 0.1274; 0.4326 0.0888 0.8205; 0.3128 0.0922 0.5770; 0.4310 0.0965 0.3271; 0.3233 0.0897 0.0690; 0.1122 0.8888 0.8833; 0.1275 0.8905 0.6306; 0.1007 0.8822 0.3824; 0.1511 0.8707 0.1411; 0.1733 0.6503 0.8320; 0.0624 0.6490 0.5898; 0.1712 0.6408 0.3412; 0.0704 0.6486 0.0808; 0.1127 0.3949 0.8705; 0.1499 0.3899 0.6196; 0.1149 0.3819 0.3677; 0.1436 0.3909 0.1215; 0.1822 0.1613 0.8199; 0.0653 0.1602 0.5666; 0.1840 0.1526 0.3203; 0.0754 0.1552 0.0699"}}, "notes_on_the_results": {"doubts": ["In r²SCAN the polar cell lies 26% of the way from the pure phase to the tetragonal phase, so its piezoelectric constants can be far from an undistorted one's.", "The polar phase's ions don't respond linearly to fields of ±1 MV/cm in r²SCAN+rVV10, so its linear values may hold only for much smaller ones.", "In r²SCAN+rVV10 the tetragonal cell has distorted with the cell's own period, and only 58% of the Hf and Zr that could have eight bonds keep them. That can halve its permittivity.", "In r²SCAN+rVV10 the tetragonal cell would deform if it were wholly free, so its permittivity is only that of a held cell. The other methods weren't tested for that.", "The tetragonal phase's ions don't respond linearly to fields of ±1 MV/cm in r²SCAN+rVV10, so its linear values may hold only for much smaller ones."]}, "run_times": ["one phase's search with PET-MAD, and its r²SCAN+rVV10 relaxations in our DFT code, 6 runs (94 atoms): 990 to 5,888 s each on 4 vCPUs (AMD EPYC).", "one phase's r²SCAN+rVV10 relaxations in our DFT code as a clamped film, with starts and steps from PET-MAD, 3 runs (94 atoms): 171 to 883 s each on 8 vCPUs (AMD EPYC, Intel Xeon).", "r²SCAN+rVV10 relaxations and responses to fields and strains, for 3 phases, in our DFT code (94 atoms): 3,360 s on 16 vCPUs (AMD EPYC).", "the phases relaxed again in r²SCAN, in our DFT code, with steps from PET-MAD (94 atoms): 247 s on 8 vCPUs (AMD EPYC).", "r²SCAN relaxations and responses to fields and strains, for 2 phases, in our DFT code (94 atoms): 2,347 s on 16 vCPUs (Intel Xeon).", "the phases relaxed again in PBEsol, in our DFT code, with steps from PET-MAD (94 atoms): 254 s on 8 vCPUs (Intel Xeon).", "PBEsol relaxations and responses to fields and strains, for 2 phases, in our DFT code (94 atoms): 668 s on 16 vCPUs (AMD EPYC).", "the phases relaxed again in LDA, in our DFT code, with steps from PET-MAD (94 atoms): 81 s on 8 vCPUs (AMD EPYC).", "HSE06 single points in our DFT code, with a search for lower electronic states (94 atoms): 23 s on one H100."]}